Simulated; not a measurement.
{"formula": "Ni15Al4Sb", "space_group": "P4/mmm", "property": "Mössbauer parameters", "of": {"nucleus": "121Sb"}, "method": {"name": "r²SCAN", "program": "dft", "known_error": "In our tests its isomer shifts missed 16 measured ones by 0.5 mm/s on average, and its quadrupole couplings missed 83 measured ones of various elements, three of them Sb's, by 10% in the median."}, "notes": ["The parameters are for atoms at rest. Velocities are for the γ ray of 37.13 keV. The coupling is eQVzz, for the ground level's tabulated quadrupole moment Q of −543 mb (Stone, IAEA, INDC(NDS)-0833, 2021).", "The hyperfine field rests on the calculated magnetic order, leaves out its orbital and dipolar parts, and isn't given as a value. At Sb in Pd₂MnSb it was 15% too large (Phys. Rev. C 13, OSTI 7362589).", "The isomer shift is against InSb, from the density at the nucleus by a straight line that is fitted to the measured shifts of 16 sites. In our tests that line put InSb itself at +0.47 mm/s, and not at zero. How well it ranks similar crystals hasn't been tested.", "Spin–orbit coupling is left out, which can move the gradients at and beside Sb. In our tests it moved some heavy elements' by next to nothing, and Bi's in Bi₂Se₃ by over half.", "The gradients are those of the magnetic state, whose order, uneven filling of the orbitals or slight distortion can give a site a gradient or an asymmetry that the structure's symmetry forbids."], "caution": "The crystal's structure or ground state is in some doubt; see the notes after the results.", "values": {"sites": {"Sb": {"isomer_shift_mm_per_s": 2.75, "quadrupole_coupling_mm_per_s": -2.81, "Vzz_1e21_V_per_m2": 6.41, "asymmetry": 0, "Vzz_axis": "along c", "contact_hyperfine_field_T": null}}}, "structure": {"cell": {"a": 3.569, "c": 17.719}, "sites": [["Ni", "1a", 0, 0, 0], ["Ni", "2e", 0, 0.5, 0.5], ["Ni", "2g", 0, 0, 0.205], ["Ni", "2g", 0, 0, 0.4018], ["Ni", "4i", 0, 0.5, 0.1076], ["Ni", "4i", 0, 0.5, 0.304], ["Al", "2h", 0.5, 0.5, 0.2068], ["Al", "2h", 0.5, 0.5, 0.4021], ["Sb", "1c", 0.5, 0.5, 0]], "relaxed_in": "r²SCAN", "starting_structure": "a calculated one from the Materials Project"}, "ground_state": {"method": "r²SCAN", "program": "dft", "energy_above_hull_meV_per_atom": 7, "magnetic_order": "antiferromagnetic", "kind_of_order_is_decided_in_this_method": false}, "notes_on_the_results": {"notes": ["At Sb the calculation gives a contact hyperfine field of zero.", "By Löwdin's projections, Sb's valence shell holds 1.61 s and 3.56 p electrons, of which the p orbital along the axis of Vzz holds 1.16 electrons, and the two across it 1.20 each on average. These counts move charge from anions to cations, so they compare only between sites with like neighbours, and to about 0.03 electron. In our tests an imbalance of under 0.2 electron followed the gradient poorly. In a few test crystals an s electron was worth about −19 mm/s of shift, and a p electron +1.", "The remaining notes are on the crystal's structure and ground state.", "The magnetic order is undecided, since the lowest states are too close to rank with confidence. DFT often gives a metal weak moments that the real one lacks, so this one's may not be real."]}, "run_times": {"this_property": ["r²SCAN single point with electric field gradients, 2 runs (40 atoms, spin-polarised): 51 s (128 k-points) and 80 s (200 k-points) on 16 vCPUs (AMD EPYC).", "r²SCAN single point (40 atoms, 484 k-points, spin-polarised): 5.7 min on 16 vCPUs (AMD EPYC).", "Together these used 2.1 vCPU-hours."]}}